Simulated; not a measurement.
{"formula": "HfRhPdAl", "space_group": "F-43m", "property": "Bader charges", "method": {"name": "r²SCAN, with Bader's analysis of the density", "program": "our DFT code", "known_error": "In our tests on over 100 crystals, our DFT code's and VASP's mean charges of an element differed by 0.01 e in the median, and by about 0.3 e at most, in perchlorates, where our DFT code's match a calculation with all the electrons."}, "notes": ["A Bader charge is not an oxidation state: in a salt it's usually smaller, and in an alloy it also counts how the atoms share the space.", "Our own script averages the atoms' charges, and gives any maximum of the density on a bond between two like atoms of a non-metal or metalloid to those atoms.", "Electrons between the atoms, as in an electride, count as an atom's unless the density has a maximum there.", "The values leave out spin–orbit coupling."], "values": {"mean_charges_e": {"Hf": 1.76, "Rh": -1.78, "Pd": -1.39, "Al": 1.4}, "mean_basin_volumes_Å3": {"Hf": 12.4, "Rh": 22.0, "Pd": 20.2, "Al": 8.7}}, "structure": {"cell": {"a": 6.328}, "sites": [["Hf", "4a", 0, 0, 0], ["Rh", "4c", 0.25, 0.25, 0.25], ["Pd", "4d", 0.75, 0.75, 0.75], ["Al", "4b", 0.5, 0.5, 0.5]], "relaxed_in": "r²SCAN", "starting_structure": "a calculated one from the Open Quantum Materials Database"}, "ground_state": {"method": "r²SCAN", "program": "our DFT code", "energy_above_hull_meV_per_atom": 39, "magnetic_order": "none"}, "run_times": {"this_property": ["Our DFT code, r²SCAN single point with Bader charges (4 atoms, 15×15×15 k-mesh): 16 s on 4 vCPUs (AMD EPYC)."]}}